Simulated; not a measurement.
{"formula": "WO3", "space_group": "P4/nmm", "property": "thermal expansion", "method": {"name": "harmonic phonons by finite displacements in r²SCAN", "program": "Our DFT code for the forces and phonopy 4.13 for the interpolation, with our own scripts for the force constants and sums", "known_error": "In our tests of r²SCAN, 11 of 136 crystals with a measured structure had an imaginary mode, and in 7 crystals whose lowest mode was at 20i to 73i cm⁻¹, VASP's lay within 9 cm⁻¹ of it."}, "notes": ["The values leave out spin–orbit coupling.", "The remaining notes are on the crystal's structure and ground state.", "A real form can lie above another if it is made at high pressure or temperature. DFT can also misrank two forms, as r²SCAN puts rutile above anatase, and hcp Co above bcc."], "caution": "Some of these results are doubtful; see the notes after them.", "structure": {"origin_choice": 2, "cell": {"a": 5.3, "c": 3.97}, "sites": [["W", "2c", 0.25, 0.25, 0.0702], ["O", "2c", 0.25, 0.25, 0.5083], ["O", "4d", 0, 0, 0]], "relaxed_in": "r²SCAN", "starting_structure": "a calculated one from the Materials Project"}, "values": {"mean_linear_expansion_at_300_K_1e-6_per_K": null}, "ground_state": {"method": "r²SCAN", "program": "our DFT code", "energy_above_hull_meV_per_atom": 10, "magnetic_order": "none"}, "notes_on_the_results": {"notes": ["No expansion was calculated, since the quasi-harmonic approximation needs every phonon to be real.", "There are imaginary modes at 5 of the 7 wavevectors that were calculated. The lowest calculated mode is 165i cm⁻¹ at Γ. It has 81% of its kinetic energy on O and 19% on W, and moves the atoms mostly perpendicular to c. O moves furthest. So the crystal would distort at 0 K, unless zero-point motion prevents it. Heat can make such a structure stable, which harmonic phonons can't show.", "The remaining notes are on the crystal's structure and ground state.", "The crystal lies 10 meV per atom above another structure of this formula, a measured one (COD 2106293) in space group P-1.", "At its size, the gap in r²SCAN is typically 20 to 40% too narrow, by our tests, and can be under half the real one."]}, "run_times": {"this_property": ["Our DFT code, r²SCAN single point (8 atoms, 512 k-points): 10 s on 4 vCPUs (AMD EPYC).", "Our DFT code, r²SCAN single point, 33 runs: from 8 s (8 atoms, 512 k-points) to 47 s (32 atoms, 128 k-points) on 16 vCPUs (AMD EPYC), summing to 11 min.", "Our DFT code, r²SCAN DFPT permittivity and Born charges with their ground state (8 atoms, 200 k-points, 891-point k-mesh for the density and further k-points of its own for the field's response): 76 s on 4 vCPUs (Intel Xeon 6975P-C).", "phonopy, phonon spectrum and thermal properties from given force constants (8 atoms): 2 s on 4 vCPUs (AMD EPYC).", "phonopy, phonon density of states from given force constants (8 atoms): 1 s on 4 vCPUs (AMD EPYC).", "Together these used 3.0 vCPU-hours."]}}